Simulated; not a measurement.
{"formula": "PbCdCoO4", "space_group": "Imma", "property": "refractive index and optical absorption", "method": {"name": "r²SCAN+U by independent particles, moved to HSE06's gap, without excitons, local fields, phonons or spin–orbit coupling", "program": "dft", "known_error": "We have no test on magnets, and in our tests on 54 other crystals with direct gaps over 1.2 eV, it missed the refractive index measured below the gap by 3% on average."}, "notes": ["HSE06 can hold up moments and open a false gap in a compound that is really a metal, as many with one d electron or a mixed valence are.", "The onsets share the error of HSE06's gap. In our tests on 44 magnetic insulators of 3d metals, HSE06 missed the measured gap, mostly an edge of absorption, by 0.7 eV on average, and was usually too wide.", "The remaining notes are on the crystal's structure and ground state.", "In our tests on oxides, the gap in r²SCAN with a U missed measured ones by 0.5 eV on average, and was about as often too wide as too narrow.", "r²SCAN+U can choose the wrong magnetic order, or give one to a crystal that really has none."], "caution": "Some of these results are doubtful; see the notes after them.", "structure": {"cell": {"a": 6.287, "b": 6.616, "c": 9.096}, "sites": [["Pb", "4a", 0, 0, 0], ["Cd", "4e", 0, 0.25, 0.6411], ["Co", "4c", 0.25, 0.25, 0.25], ["O", "8h", 0, 0.0341, 0.2347], ["O", "8i", 0.2322, 0.25, 0.0129]], "relaxed_in": "r²SCAN+U (U = 2.3 eV on Co)", "starting_structure": "a calculated one from the Alexandria database"}, "values": {"refractive_index_at_long_wavelengths": 2.26, "electronic_permittivity": 5.12, "refractive_index_at_589_nm": 2.47, "refractive_index_at_589_nm_by_polarisation": {"along a": 2.4, "along b": 2.51, "along c": 2.51}, "birefringence_at_long_wavelengths": 0.129, "birefringence_at_589_nm": 0.116, "abbe_number": null, "onset_of_direct_absorption_at_1_per_μm_eV": 1.48, "onset_above_band_gap_eV": 0.56, "onset_of_direct_absorption_at_10_per_μm_eV": 2.62, "direct_absorption_at_589_nm_per_μm": 2.1, "efficiency_of_an_ideal_solar_cell_0.5_μm_thick_by_direct_absorption_percent": 16.4}, "ground_state": {"method": "r²SCAN+U", "program": "dft", "energy_above_hull_meV_per_atom": 46, "magnetic_order": "antiferromagnetic"}, "notes_on_the_results": {"notes": ["Every transition is moved up by 0.70 eV, which makes the least direct gap 0.98 eV, as in HSE06. The band gap in HSE06 is 0.92 eV, and without phonons nothing is absorbed between the two.", "The transition across r²SCAN+U's least direct gap is forbidden or nearly so: its Kane energy 2|p|²/m is under 0.01 eV. The first transition at that point whose mean Kane energy is 1 eV or more lies 1.22 eV higher.", "Direct absorption that is under 1 per μm, but can still matter in a thick piece, begins at the least direct gap of 0.98 eV.", "Some polarisation reaches 1 per μm at 1.42 eV, and at 1.95 eV all of them do, a spread of 0.53 eV. By axis, it is first reached at 1.47 eV along a, 1.95 eV along b and 1.42 eV along c.", "Up to 8 eV, the mean ε₂, smoothed by 0.1 eV, has a peak of 3.9 at 7.2 eV.", "Light of 589 nm lies above the direct gap, so the index there is the real part of a complex one, which we haven't tested and which can change fast with the wavelength. The mean index rises by 0.1256 from 656 to 486 nm, for an Abbe number of 11.7, which doesn't count, since the crystal absorbs at or near those wavelengths.", "Sunlight (AM1.5G) offers 52.1 mA/cm² above the band gap of 0.92 eV, of which a film 500 nm thick on a mirror, with no reflection at its front, absorbs 29.0 by direct transitions. With only the radiative loss of a perfect absorber with that gap, a film's efficiency would be 16.4%. That is as uncertain as the absorption near the edge.", "The shift exceeds the gap that it corrects, so the strength of the absorption near the edge is uncertain. Where that absorption is strong, the index is uncertain too, even at long wavelengths. In a magnet one shift for all transitions is crude, and those within an ion's own shell, which colour many such crystals, are missing. If p, d or f levels of Pb form a band edge, spin–orbit coupling mixes them, which can brighten a weak or forbidden transition, though not one that parity forbids, and can shrink the spread between polarisations.", "The remaining notes are on the crystal's structure and ground state.", "The ground state's band edges weren't searched for again with spin–orbit coupling, so its gap with that may be too wide."]}, "run_times": {"this_property": ["HSE06 single point with band energies, 3 runs (28 atoms, 24 k-points, bands at 4 k-points, spin-polarised): 54 to 66 s each on 16 vCPUs (AMD EPYC), summing to 3.0 min.", "PBEsol+U single point, 2 runs (28 atoms, 8 k-points, spin-polarised): 30 to 44 s each on 4 vCPUs (Intel Xeon).", "PBEsol+U search for the lowest filling of the orbitals (28 atoms, 8 k-points, spin-polarised, light settings): 7.9 min on 4 vCPUs (Intel Xeon).", "r²SCAN+U single point with independent-particle optics (28 atoms, 256 k-points, 252 bands, k·p interpolation between the k-points, spin-polarised): 7.0 min on 16 vCPUs (Intel Xeon).", "r²SCAN+U single point with independent-particle optics (28 atoms, 256 k-points, 1 k-point for the optics, 53 empty bands, spin-polarised): 71 s on 16 vCPUs (AMD EPYC).", "Together these used 3.6 vCPU-hours."]}}